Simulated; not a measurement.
{"molecule": "Cl2", "what": "The cross section and rate for the ionisation of chlorine by electrons, with its polarisability, in the gas", "formula": "Cl2", "smiles": "ClCl", "about": "Each species is calculated as one molecule in vacuum, in its lowest form found. Molecules are chosen to fill series, and some have never been made.", "series": ["The ions of diatomic halogens, in the gas", "The ions of the elements' diatomic molecules, in the gas"], "method": {"structure": "The lowest form found of the neutral, a singlet, from starts that the learned potential OrbMol-v2 proposed. It was relaxed in ωB97X-D3(BJ), in PySCF.", "cross_section": "The binary-encounter-Bethe (BEB) model of Kim and Rudd (Phys. Rev. A 50, 3954), a formula with no fitted constant, on the binding and kinetic energies of Hartree–Fock orbitals from PySCF 2.15.1. Those are in def2-TZVP. The level with the largest share (94%) of the orbital that ωB97X-D3(BJ)'s ion lacks is moved to ωB97M-V's vertical ionisation energy, as is any that lies above that, and the others keep Hartree–Fock's energies, which are often too deep. The rates depend strongly on those levels, so they're rougher than the peak. It's the total over all the ions that a collision gives, but leaves out excitation followed by autoionisation. Orbitals of like energies are listed together. Atoms beyond Ne have that basis uncontracted, and SBKJC core potentials, after Huo and Kim (Chem. Phys. Lett. 319, 576). Ionisation from those cores is left out.", "on_G₀W₀'s_levels": "The same sum, on ωB97X-D3(BJ)'s orbitals in that basis, with their binding energies from PySCF's G₀W₀ (density-fitted, by analytic continuation), and with no level moved. Each estimates a band of the photoelectron spectrum, without spin–orbit coupling, though beyond about 20 eV a real band often breaks up into satellites. Levels that DFT puts deeper than 40 eV only keep DFT's energies, and are marked so. A level's make-up is Löwdin's, in the free atoms' orbitals.", "dipole_and_polarisability": "ωB97M-V without its VV10 term, in PySCF, with all electrons in x2c-TZVPPall and diffuse functions. The polarisability is the electronic part alone, from the dipole in small static fields."}, "checks_against_measurements": ["On 13 measured peak cross sections of main-group molecules (etchants, CO2 and halides of Si, Ga, Ge and Sn), BEB on Hartree–Fock's levels is off by a mean of 1.54 Å² (20.6%), and it misses the limits that were set beforehand (20% in values, 50% in their differences, and 85% of those with the right sign). Its mean signed error is -9.8%, and its largest is 3.71 Å². Its differences between related molecules are 38% off, and 10 of the 11 that are clearly not zero have the right sign. On those 13, BEB on G₀W₀'s levels is off by 22.7%, and misses the limits too. On 7 more (alcohols, oxides of nitrogen and C2H2), which are too few to judge, the two are off by 12.5% and 20.6%, or 16.1% and 19.5% with a rough value for SiMe4.", "The rates, and the cross sections away from the peak, aren't checked.", "On 240 measured photoelectron bands up to 20 eV, of 50 small closed-shell molecules with no metal (matched in order), G₀W₀ is off by a mean of 0.24 eV (1.6%) and at most 1.0 eV, which passes the limit of 3% that was set beforehand. On 58 measured first bands of closed shells, many with heavy atoms, G₀W₀ is off by a mean of 0.15 eV (1.3%) and at most 0.5 eV, which passes the limit of 3% that was set beforehand. Radicals' aren't checked.", "On 16 measured polarisabilities (of hydrides, halides, three metallocenes and OsO4), ωB97M-V is off by a mean of 0.31 Å³ (3.6%), which passes the limit of 6% that was set beforehand, as do its trends. Its mean signed error is -2.2%, and its largest is 0.93 Å³. Its differences between related molecules are 11% off, and 23 of the 23 that are clearly not zero have the right sign."], "vertical_ionisation_energy_eV": {"ωB97M-V": 11.46, "PBE0-D3(BJ)": 11.38, "r²SCAN-D4": 11.28, "B2GP-PLYP-D3(BJ)": 11.4, "CCSD(T)": 11.49}, "Hartree–Fock_orbitals_[binding_eV,kinetic_eV,electrons]": [[12.0, 26.5, 4, "moved to the ionisation energy"], [15.5, 21.9, 4], [16.3, 24.3, 2], [27.5, 17.4, 2], [33.2, 13.3, 2]], "BEB_cross_section_Å²": {"12 eV": 0.112, "15 eV": 0.754, "20 eV": 2.27, "30 eV": 4.35, "50 eV": 6.03, "70 eV": 6.35, "100 eV": 6.11, "200 eV": 4.73, "500 eV": 2.71, "1000 eV": 1.63}, "its_peak": {"eV": 71, "Å²": 6.35}, "BEB_rate_coefficient_for_Maxwellian_electrons_m³_per_s": {"kT = 2 eV": {"value": 1.1e-16, "with_the_methods'_highest_and_lowest_ionisation_energies": [1.1e-16, 1.2e-16]}, "kT = 3 eV": {"value": 1.1e-15, "with_the_methods'_highest_and_lowest_ionisation_energies": [1e-15, 1.1e-15]}, "kT = 5 eV": {"value": 7.8e-15, "with_the_methods'_highest_and_lowest_ionisation_energies": [7.7e-15, 8.1e-15]}, "kT = 10 eV": {"value": 4.3e-14, "with_the_methods'_highest_and_lowest_ionisation_energies": [4.3e-14, 4.4e-14]}}, "on_G₀W₀'s_levels": {"G₀W₀_levels_[binding_eV,kinetic_eV,electrons,make-up]": [[11.6, 26.7, 4, "100% Cl 3p"], [14.6, 21.8, 4, "99% Cl 3p"], [16.1, 24.5, 2, "87% Cl 3p"], [24.2, 17.6, 2, "92% Cl 3s"], [28.8, 13.5, 2, "89% Cl 3s"]], "BEB_cross_section_Å²": {"12 eV": 0.0845, "15 eV": 0.76, "20 eV": 2.41, "30 eV": 4.63, "50 eV": 6.42, "70 eV": 6.73, "100 eV": 6.45, "200 eV": 4.97, "500 eV": 2.84, "1000 eV": 1.7}, "its_peak": {"eV": 70, "Å²": 6.73}, "BEB_rate_coefficient_for_Maxwellian_electrons_m³_per_s": {"kT = 2 eV": 1.1e-16, "kT = 3 eV": 1.1e-15, "kT = 5 eV": 8.1e-15, "kT = 10 eV": 4.6e-14}, "agreement": "Its first level, at 11.58 eV, is 1% above ωB97M-V's vertical ionisation energy without its spin–orbit shift. Its peak is 6% above that on Hartree–Fock's levels, and its rate at kT = 3 eV is 3% above theirs."}, "in_ωB97M-V": {"dipole_moment_D": 0.0, "mean_polarisability_Å³": 4.62}, "atoms_in_ωB97X-D3(BJ)_Å": "Cl 0.000 0.000 0.000; Cl -1.978 0.012 0.132", "run_times": ["ωB97X-D3(BJ) relaxations of a neutral species, with its vibrations, and its single points in four functionals and with spin–orbit coupling, and its ions at that structure, its Hartree–Fock orbitals and its dipole in small fields, in PySCF (2 atoms): 102 s on 4 vCPUs (AMD EPYC).", "ωB97X-D3(BJ) single points of a neutral and its cation, with the neutral's Hartree–Fock orbitals and G0W0 levels, in PySCF (2 atoms): 14 s on 4 vCPUs (AMD EPYC)."]}